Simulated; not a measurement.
{"formula": "AlAsO4", "space_group": "P3_121", "property": "point defect", "of": {"defect": "Mg on Al's site"}, "method": {"name": "r²SCAN supercell at one k-point, searched from several starting structures in PBEsol, corrected for its size, and set against HSE06's band edges", "program": "VASP 6.6.1, with our DFT code for the band edges and the permittivity, and pydefect 0.10.1 for the correction", "known_error": "Twenty-four acceptors' levels were 0.26 eV from measured ones on average, and mostly too deep, and localised holes were up to 0.8 eV too deep; formation energies were 0.5 eV off for Schottky and Frenkel pairs, nearly all in halides, and a like calculation of neutral oxygen vacancies was 0.8 eV off."}, "notes": ["Charges from +3 to −1 were calculated, in a supercell of 72 atoms whose images lie 10.1 Å apart. There, at one k-point, VASP relaxed 15 defect structures with PBEsol, and then, with r²SCAN, the best at each charge that the defect held. A relaxation stops, often at its first step in the second functional, once it is predicted to gain under 4 meV more in the first or 8 meV in the second, and that gain is counted. One that runs out of steps may have up to 50 meV left. The size correction (after Kumagai and Oba) uses a static permittivity of 4.9 to 5.0 by axis.", "The remaining notes are on the crystal's structure and ground state.", "The gap in r²SCAN is typically 20 to 30% too narrow, by our tests."], "caution": "Some of these results are doubtful; see the notes after them.", "values": {"host_band_gap_eV": 6.28, "stable_charges": [0, -1], "further_charges_may_be_stable": true, "transition_levels": [{"charges": "0/-1", "above_valence_band_eV": 2.31, "below_conduction_band_eV": 3.97, "kind": "hole localised at the defect"}], "formation_energy_with_fermi_level_at_valence_band_top_eV": {"+3": 3.14, "+2": 2.35, "+1": 3.12, "0": 2.23, "-1": 4.54}, "formation_energy_with_fermi_level_in_mid_gap_eV": 1.4, "growth_for_these_energies": {"favours_the_defect": "most", "chemical_potentials_from_elements_at_0_K_eV": {"Mg": -5.41, "Al": -6.65}, "in_equilibrium_with": ["O₂ gas at 1000 K and 1 bar", "solid Mg₂As₂O₇ from the Materials Project"]}, "unpaired_electrons": {"0": 1, "-1": 0}, "capture_of_a_carrier": {"charge_before": 0, "captures": "electron", "zero_phonon_line_eV": 3.97, "relaxation_energy_eV": 1.37, "mean_phonon_energy_meV": 70, "huang_rhys_factor": 19.5, "classical_barrier_to_nonradiative_capture_eV": 1.23, "emission_peak_if_radiative_eV": 2.6, "emission_width_at_300_K_eV": 0.78}}, "structure": {"cell": {"a": 5.035, "c": 11.265}, "sites": [["Al", "3a", 0.4576, 0, "1/3"], ["As", "3b", 0.4557, 0, "5/6"], ["O", "6c", 0.1087, 0.7019, 0.2809], ["O", "6c", 0.1178, 0.7138, 0.7866]], "relaxed_in": "r²SCAN", "starting_structure": "a measured one from the Crystallography Open Database"}, "ground_state": {"method": "r²SCAN", "program": "our DFT code", "energy_above_hull_meV_per_atom": 0, "magnetic_order": "none"}, "notes_on_the_results": {"notes": ["Aligned by the mean electrostatic potential, HSE06's valence-band top lies 0.87 eV below r²SCAN's, and its conduction-band bottom 0.40 eV above r²SCAN's, whose gap is 5.01 eV with the supercell's settings. Unless it is said below, a deep level stays put while those edges move, so its depth changes by that edge's shift.", "At the level (0/−1) the hole is localised on a single O (one with 1 As and 1 Mg neighbours). Its energy is taken from the orbital that it empties, in the distorted cell with that orbital filled, since r²SCAN would spread it out, and moves with the valence-band top from r²SCAN to HSE06. It isn't known whether the defect can turn positive, since no starting structure put a second hole into the first one's distortion.", "At a charge of −1, it has 4 O at 1.91 Å, where Al had 4 O at 1.75 Å. At a charge of 0 the defect has the localised hole. 84% of its orbital is on one O, with 7% on another O nearby. The first O's bond to As, of 1.65 Å, lengthens by 0.11 Å, and its bond to Mg, of 1.91 Å, lengthens by 0.16 Å.", "At a charge of 0 the defect can capture an electron from the conduction-band bottom, which frees 3.97 eV. The atoms then move, by 2.3 amu^½ Å in mass-weighted distance, and give 1.37 eV to phonons, so the emission peaks at 2.60 eV. Of that relaxation, 0.36 eV is the correction for the cell's size, mostly for the ions' polarisation beyond it. The motion and its forces are only those within the cell. By the forces that set off that motion, the phonons' mean energy is 70 meV, and so the Huang–Rhys factor is 20. That makes the band 0.73 eV wide at half its height in the cold, and 0.78 eV at 300 K. The two states' parabolas cross 1.2 eV up, which is the classical barrier to capture without light. Any error in HSE06's gap passes into these energies. Stiff modes rule the phonons' mean energy, so the Huang–Rhys factor is a lower bound. The electron is taken from its band's edge, though by this method it first traps itself in this crystal, by 0.63 eV, which would lower the zero-phonon line by as much. In our tests in GaN, this method's emission peaks were 0.15 to 0.9 eV too low.", "By this method a hole also traps itself in the perfect crystal, by 0.84 eV, so no more than the rest of its depth binds it to the defect.", "O₂ is taken as no richer than at 1000 K and 1 bar, and all else is at 0 K. With the Fermi level less than 1.74 eV below the conduction-band bottom its energy is below zero, so it would form until it had pushed the Fermi level back.", "The size correction reaches 2.8 eV, so the energy at a charge of +3 is less sure. Only the nearest neighbours are listed, so longer bonds may be left out. HSE06 often makes so wide a gap too narrow, by a few tenths of an eV or, in the widest, by over 2 eV, so levels may lie further from one edge or both than is given, and one just inside the true gap may be missed. The edges' error also passes into the formation energies of charged states, and of those with a shallow or localised carrier."]}, "run_times": {"this_property": ["Our DFT code, r²SCAN single point (18 atoms, 50 k-points): 6 s on 4 vCPUs (Intel Xeon).", "Our DFT code, HSE06 single point with band energies (18 atoms, 36 k-points, bands at 1 k-point): 31 s on 16 vCPUs (Intel Xeon).", "Our DFT code, r²SCAN single point with band energies (18 atoms, 72 k-points, bands at 4 k-points): 9 s on 4 vCPUs (Intel Xeon).", "Our DFT code, r²SCAN DFPT Γ-point phonons, permittivity and Born charges with their ground state (18 atoms, 50 k-points, 72-point k-mesh for the field's response in a reduced basis): 7.9 min on 16 vCPUs (Intel Xeon).", "pydefect, finite-size charge corrections, 23 runs: 2 to 4 s each on 4 vCPUs, summing to 58 s.", "Its runs, timed or not, include those on the perfect crystal, and any on an element, but not those behind its hull of competing phases."]}}